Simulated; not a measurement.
{"material": "amorphous Ge₄₄S₂₃Te₂₂Se₁₁", "nominal_atomic_percent": {"Ge": 44.0, "S": 23.0, "Se": 11.0, "Te": 22.0}, "how_its_cells_were_made": "A learned potential (a NEP) cooled 6 melts of about 100 atoms (starting temperature 1200 K) at 0.7 K/ps, under 0.3 GPa, and another, PET-MAD, annealed them. VASP, in r²SCAN+rVV10 without spin, then relaxed each glass's atoms and volume at 0 K. The melts were cooled under a load, which was chosen to bring six trial glasses near their measured densities. So fast a quench leaves more disorder than a real glass has, and the composition may really crystallise or unmix.", "cells": 6, "density": {"method": "The volume that VASP's r²SCAN+rVV10 gave after the learned potential's quench.", "known_error": "It was about 4% under the measured density in 32 chalcogenide glasses and films.", "g_per_cm3": 4.54}, "thermal_conductivity": {"method": "Calculated by the harmonic theory of Allen and Feldman, in r²SCAN+rVV10 without spin, by our plane-wave PAW DFT code. That relaxed each cell's atoms again at its volume, to 0.003 eV/Å, and found its force constants by perturbation theory, at 300 eV and Γ. They were interpolated to 4×4×4 wavevectors, with the long-ranged forces of the Born charges. Those forces are left out in cells 1, 4 and 5, and the levels there are smeared by 0.05 eV. A mode's diffusivity sums its couplings to the others by the heat flux, and we gave that sum's delta function a Gaussian's standard deviation of 0.43 to 0.44 meV, which is four spacings of the lower half of the modes. The modes have Bose–Einstein statistics, and the structure is frozen at every temperature. Anharmonicity, the long free paths of sound waves, any electrons' heat and a film's interfaces are left out.", "known_error": "It usually reads low, and it failed its check on changes. For about 35 chalcogenide glasses and films at room temperature, it gave a median of about 0.75 of the measured value, and 0.6 to 1.15 for eight in ten. Most bulk selenides read about 0.7, as did Ge₂Sb₂Te₅, the best-measured film, while one laboratory's films and two Te-rich glasses mostly read high. It followed the changes among bulk Ge–Ga–Se glasses, but among like tellurides it did worse than assuming none. Other temperatures are unchecked, and many such glasses soften or crystallise below 600 K.", "numerical_tests": "In tests on about ten chalcogenide cells, another k-point moved the value at 300 K by up to 4%, and the recommended 500 eV by about 1% at most. Leaving out the Born charges' forces lowered it by 2 to 6%. VASP's force constants, with our own sum, gave 7% more in one cell. Twice the atoms moved GeSe₂'s by −1 ± 3%.", "cautions": ["Some of these results are doubtful; see the notes after them."], "at_300_k_w_per_m_k": 0.175, "its_standard_error_over_the_cells": 0.004, "by_cell_at_300_k_w_per_m_k": {"1": 0.19, "2": 0.178, "3": 0.164, "4": 0.177, "5": 0.176, "6": 0.167}, "thermal_diffusivity_at_300_k_mm2_per_s": 0.125, "by_temperature_w_per_m_k": {"100 K": 0.157, "150 K": 0.167, "200 K": 0.172, "250 K": 0.174, "300 K": 0.175, "400 K": 0.177, "500 K": 0.177, "600 K": 0.178}, "notes_on_the_results": {"cautions": ["In cell 1, some interpolated modes away from Γ are imaginary, and are left out.", "Cell 1: Its response to a field was very uneven, or off by over 10% by the program's estimate, so it was run again without the field."]}}, "minimum_thermal_conductivity": {"method": "Cahill and Pohl's formula, for comparison, with the speeds of sound from Voigt's averages of VASP's r²SCAN+rVV10 elastic constants. For those a learned potential proposed how the ions follow a strain.", "known_error": "It reads high. For about 35 chalcogenides, the value at 300 K was a median 1.3 times the measured one, and 1.1 to 2.1 for eight in ten. Such cells' Young's moduli average about 14% under the measured ones, so the speeds are probably a little low.", "longitudinal_and_transverse_speeds_km_per_s": [2.7, 1.48], "at_300_k_w_per_m_k": 0.34, "at_high_temperature_w_per_m_k": 0.34}, "thermodynamics": {"method": "Our harmonic sums over the same r²SCAN+rVV10 modes of our DFT code, at constant volume.", "known_error": "They weren't checked against measurements. They leave out anharmonicity, expansion, the glass transition and the configurational entropy.", "heat_capacity_j_per_g_k": {"100 K": 0.221, "150 K": 0.265, "200 K": 0.288, "250 K": 0.301, "300 K": 0.308, "400 K": 0.316, "500 K": 0.32, "600 K": 0.323}, "vibrational_entropy_at_300_k_j_per_k_and_mole_of_atoms": 39.4, "zero_point_energy_mev_per_atom": 28.8}, "vibrations": {"method": "Our sums over the same harmonic r²SCAN+rVV10 modes and Allen–Feldman diffusivities of our DFT code, with the cells pooled. A participation ratio is 1 where all atoms share a mode's energy equally.", "known_error": "They weren't checked against measurements. In four cells of various glasses, VASP's wavenumbers agreed within about 5 cm⁻¹ (root mean square). So small a cell describes the lowest band poorly, and overstates a localised mode's participation ratio.", "columns": ["per cent of the modes", "their mean diffusivity in mm²/s", "per cent of the conductivity at 300 K", "their mean participation ratio at Γ", "per cent of the infrared intensity at Γ, by the Born charges of cells 2, 3 and 6"], "by_wavenumber_per_cm": {"0 to 50": [13.2, 0.35, 39.3, 0.39, 2.1], "50 to 100": [25.5, 0.178, 38.1, 0.42, 7.6], "100 to 150": [17.7, 0.09, 13.2, 0.32, 13.9], "150 to 200": [14.4, 0.048, 5.6, 0.21, 15.1], "200 to 250": [9.8, 0.023, 1.7, 0.1, 12.8], "250 to 300": [7.7, 0.019, 1.1, 0.08, 15.9], "300 to 350": [5.5, 0.015, 0.6, 0.06, 15.0], "350 to 400": [4.8, 0.014, 0.4, 0.06, 14.7], "400 to 450": [1.3, 0.006, 0.0, 0.04, 2.8]}}, "dielectric_response": {"method": "Perturbation theory in r²SCAN+rVV10 by our DFT code, on one shifted k-point, with the ions' part from the harmonic modes at Γ. One soft mode can dominate that part in a cell, so these are medians over cells 2, 3 and 6.", "known_error": "These weren't checked against measurements, and defect levels in a quenched cell's gap can inflate them. In 99 chalcogenide cells the electronic constant was a median 6% above that of a method in VASP, and the static one 9%. In cells 2, 3 and 6, the program warned that the k-points may be too few for this response.", "electronic_dielectric_constant": 11.4, "static_dielectric_constant": 19.6, "mean_born_charges_e": {"Ge": 2.25, "S": -2.01, "Se": -1.87, "Te": -1.54}}, "run_times": ["r²SCAN+rVV10 relaxation, perturbation theory with a field and Allen–Feldman sums in our DFT code, 4 runs (100 atoms): 773 to 1,061 s each on 16 vCPUs (AMD EPYC).", "r²SCAN+rVV10 relaxation, perturbation theory and Allen–Feldman sums in our DFT code, 3 runs (100 atoms): 685 to 812 s each on 16 vCPUs (AMD EPYC)."]}